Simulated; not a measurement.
{"formula": "NiCu3", "space_group": "Pm-3m", "property": "orbital make-up of the electronic states", "method": {"name": "r²SCAN, with Löwdin's projections of the states", "program": "our DFT code", "known_error": "In our tests on 61 crystals, our DFT code and VASP agreed within 0.05 eV on a centre and 1 point on a share nine times in ten, but another choice of orbitals often changes a share by 10 to 60% of itself, and typically moves a centre by 0.1 eV, or by 0.3 for an early metal's d and 0.7 for a metal's p."}, "notes": ["Our DFT code projects the states on free atoms' orbitals, made orthogonal by Löwdin's method, and our own script averages over energy, so counts and shares are approximate.", "A shell's centre is the mean energy of the middle 80% of its filled states, over all its element's atoms, and its marks are the means around their 10% and 90% points. Its count includes its share of the bonds, so a formally empty shell has one too.", "Energies are from the Fermi level, and states are counted down to −12 eV. A shell may have gaps between its marks, so its centre is a mean and needn't be a level. Weight in a distant band can pull a mark far out, and the centre too.", "Densities of states are of both spins, and are converged to about 5%, except beside narrow peaks and in dips. Those at the Fermi level are averaged over about 0.1 eV, so beside a steep edge they take in its tail.", "The rest of the states lies in shells that aren't named, such as most elements' outer s, or in no orbital, as between the atoms. Most metals' empty p shells aren't projected on, so their neighbours' counts and shares take in part of that weight."], "structure": {"cell": {"a": 3.544}, "sites": [["Ni", "1a", 0, 0, 0], ["Cu", "3c", 0, 0.5, 0.5]], "relaxed_in": "r²SCAN", "starting_structure": "an ordered model of a disordered alloy, made by putting other elements into a structure from the Materials Project or the Crystallography Open Database and relaxing it with the learned potential PET-OMat"}, "values": {"filled_shells": {"Ni 3d": {"electrons_per_atom": 9.0, "centre_eV": -1.24, "lower_mark_eV": -3.5, "upper_mark_eV": -0.4}, "Cu 3d": {"electrons_per_atom": 9.8, "centre_eV": -2.87, "lower_mark_eV": -4.4, "upper_mark_eV": -1.3}}, "states_at_the_fermi_level_per_eV_per_atom": 0.47, "mean_states_per_eV_per_atom_in_ranges_from_the_fermi_level": {"−1.5 to 0 eV": 1.67, "−0.3 to 0 eV": 0.76, "0 to 0.3 eV": 0.38, "0 to 1.5 eV": 0.28}, "shares_at_the_fermi_level_percent": {"Ni 3d": 33, "Cu 3d": 29, "the rest": 38}, "states_at_the_fermi_level_per_eV_per_atom_of_its_element": {"Ni 3d": 0.62, "Cu 3d": 0.18}}, "ground_state": {"method": "r²SCAN", "program": "our DFT code", "energy_above_hull_meV_per_atom": 32, "magnetic_order": "none"}, "notes_on_the_results": {"notes": ["Within 1.5 eV of the Fermi level the density of states, per eV and atom and averaged over about 0.1 eV, is highest (4.06) at −0.85 eV. It stays above half of that from −1.03 to −0.53 eV. Within 1.5 eV of the Fermi level it is lowest (0.21) at +0.70 eV.", "The remaining notes are on the crystal's structure and ground state.", "Another structure of this formula, one built by analogy with a form of PdCu₃, in space group P4/mmm, lies 6 meV per atom below the crystal."]}, "run_times": {"this_property": ["Our DFT code, r²SCAN single point with density of states (4 atoms, 10×10×10 k-mesh, 19×19×19 k-mesh for the density of states): 9 s on 4 vCPUs (AMD EPYC)."]}}